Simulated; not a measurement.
{"formula": "PdSe", "space_group": "P4_2/m", "property": "core-level shift in X-ray photoemission", "of": {"line": "Se 3d", "reference": "2H-NbSe₂, in space group 194"}, "method": {"name": "r²SCAN without spin–orbit coupling, with a core electron lifted to the Fermi level on one atom in a supercell of 32 atoms, and the valence electrons relaxed (ΔSCF). Our own script subtracts the reference crystal's result", "program": "VASP 6.6.1", "known_error": "In our tests on 43 lines of metals it missed the measured shifts by 0.3 eV on average, and Pd's and Pt's in intermetallics were about 0.6 too high."}, "notes": ["A positive shift is a higher binding energy than the reference's. The initial-state part is from the level's depth in the ground state, and the screening part is positive where the hole is screened less well than in the reference. Satellites, vibrations and surfaces are left out.", "The level's depth is from the crystal's own cell, and the screening part from two runs of the supercell with the same settings, with the hole and without. There the hole's atom is a species of its own, and the others may have softer PAW files.", "The reference was calculated at its measured structure."], "caution": "Some of these results are doubtful; see the notes after them.", "structure": {"cell": {"a": 6.789, "c": 6.96}, "sites": [["Pd", "2c", 0, 0.5, 0], ["Pd", "2e", 0, 0, 0.25], ["Pd", "4j", 0.4684, 0.26, 0], ["Se", "8k", 0.1934, 0.3077, 0.229]], "relaxed_in": "r²SCAN", "starting_structure": "a calculated one from the Materials Project"}, "values": {"binding_energy_from_the_fermi_level_eV": 53.9, "binding_energy_shift_eV": 0.8, "initial_state_part_eV": 0.65, "screening_part_eV": 0.15, "counted_from": "the Fermi level", "reference_counted_from": "the Fermi level"}, "ground_state": {"method": "r²SCAN", "program": "our DFT code", "energy_above_hull_meV_per_atom": 0, "magnetic_order": "none"}, "notes_on_the_results": {"notes": ["The supercell has few carriers with which to screen the hole, and its Fermi level rises by 0.4 eV, so the energy may be too high by up to that much.", "The remaining notes are on the crystal's structure and ground state.", "The ground state's bands, in r²SCAN, touch or overlap only slightly, and that functional can close a real gap."]}, "run_times": {"this_property": ["VASP, r²SCAN ground state with its core levels, 2 runs: 56 s (6 atoms, 784 k-points) and 3.3 min (16 atoms, 250 k-points) on 16 vCPUs.", "VASP, r²SCAN ΔSCF core-level binding energy from a ground state and a core-hole run, 2 runs: 8.7 min (32 atoms, 4×4×4 k-mesh) and 11 min (54 atoms, 3×3×3 k-mesh) on 16 vCPUs.", "Together these used 6.5 vCPU-hours.", "Its runs, timed or not, include those on its reference."]}}